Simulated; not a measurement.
{"formula": "MgRuIr2", "space_group": "P4/mmm", "property": "relaxed structure and formation energy", "method": {"name": "r²SCAN", "program": "dft", "known_error": "On alloys and other crystals with few anions or none in our tests, it missed measured formation enthalpies by 0.05 eV per atom and volumes by 1.5% on average. Its competing phases and elements may have used any of our builds. Put on one zero, their energies agreed within 0.13 meV per atom in nine of ten, but about one magnetic run in fifty ended in another state."}, "notes": ["A learned potential took the relaxation's first steps, and DFT finished it. No distortion of lower symmetry was looked for, except any that an order of spins or orbitals brings, so the crystal may be unstable against one.", "The values with spin–orbit coupling rest on a further run, with no atom moved. All the others leave it out.", "The hull is built from a list of measured and predicted phases of these elements, in the same method. Most of those were relaxed by a learned potential and then loosely by DFT, which in a few left the potential's cell as it was.", "In our tests the cohesive energies of 22 transition metals missed by 0.4 eV per atom on average, and a compound carries its elements' errors in proportion.", "The states at the Fermi level are averaged over about 0.1 eV.", "The formation energy is relative to hcp Mg, hcp Ru and fcc Ir.", "Our list of phases has no other structure of this formula, so none was compared."], "values": {"formation_energy_eV_per_atom": -0.174, "energy_above_hull_meV_per_atom": 86, "cohesive_energy_eV_per_atom": 5.74, "band_gap_eV": 0.0, "states_at_fermi_level_per_eV_per_atom": 0.68, "unenhanced_sommerfeld_coefficient_mJ_per_K2_per_mol_of_atoms": 1.61, "density_g_per_cm3": 14.57, "volume_Å3_per_atom": 14.52, "magnetic_order": "none", "formation_energy_with_spin_orbit_eV_per_atom": -0.178, "band_gap_with_spin_orbit_eV": 0.0, "states_at_fermi_level_with_spin_orbit_per_eV_per_atom": 0.65, "dimensions_of_bonding": 3, "is_polar": false, "nearest_neighbours_Å": {"Ru–Ir": 2.66, "Mg–Mg": 2.75}, "neighbours": {"Mg": "4 Mg at 2.75 Å and 8 Ir at 2.81 Å [cuboctahedron]", "Ru": "8 Ir at 2.66 Å and 4 Ru at 2.75 Å [cuboctahedron]", "Ir": "4 Ru at 2.66 Å, 4 Ir at 2.75 Å and 4 Mg at 2.81 Å [cuboctahedron]"}, "shortest_distances_of_other_pairs_Å": {"Mg–Ru": 3.84}, "lowest_mixture_of_other_formulas": [{"formula": "Mg2Ir3", "space_group": "C2/m", "share_of_atoms": 0.556, "formation_energy_eV_per_atom": -0.377, "structure_is_from": "the Materials Project"}, {"formula": "Ru3Ir", "space_group": "P6_3/mmc", "share_of_atoms": 0.333, "formation_energy_eV_per_atom": -0.058, "structure_is_from": "the Materials Project"}, {"formula": "MgIr3", "space_group": "Imm2", "share_of_atoms": 0.111, "formation_energy_eV_per_atom": -0.28, "structure_is_by_analogy": true}], "energy_above_that_mixture_meV_per_atom": 86}, "structure": {"cell": {"a": 2.75, "c": 7.681}, "sites": [["Mg", "1a", 0, 0, 0], ["Ru", "1b", 0, 0, 0.5], ["Ir", "2h", 0.5, 0.5, 0.2645]], "relaxed_in": "r²SCAN", "before_relaxation": {"source": "a calculated one from the Alexandria database", "space_group": "P4/mmm", "cell": {"a": 2.775, "c": 7.73}, "sites": [["Mg", "1a", 0, 0, 0], ["Ru", "1b", 0, 0, 0.5], ["Ir", "2h", 0.5, 0.5, 0.2639]]}}, "notes_on_the_results": {"notes": ["No lower state came from starting with parallel or opposed spins."]}, "run_times": {"relaxation_and_ground_state": ["The learned potential PET-MAD, first guess at the structure, which DFT may not use (4 atoms): 16 s on 4 vCPUs (AMD EPYC).", "r²SCAN single point, 11 runs: from 6 s (4 atoms, 588 k-points, light settings) to 20 s (8 atoms, 400 k-points, spin-polarised, light settings) on 4 vCPUs (Intel Xeon), summing to 2.1 min.", "r²SCAN relaxation (4 atoms, 726 k-points, 6 steps): 8 s on 4 vCPUs (Intel Xeon).", "r²SCAN relaxation (4 atoms, 3,468 k-points, 5 steps): 12 s on 16 vCPUs (Intel Xeon).", "r²SCAN single point with band energies (4 atoms, 726 k-points, bands at 333 k-points): 13 s on 4 vCPUs (Intel Xeon).", "r²SCAN single point with density of states (4 atoms, 2,250 k-points): 18 s on 4 vCPUs (Intel Xeon).", "r²SCAN+SOC single point with density of states (4 atoms, 2,250 k-points): 13 s on 16 vCPUs (Intel Xeon).", "Together these used 19 vCPU-minutes."]}}